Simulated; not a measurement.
{"formula": "AcCl3", "space_group": "P6_3/m", "property": "point defect", "of": {"defect": "interstitial Ac"}, "method": {"name": "DD-RSH-CAM supercell at one k-point, with the atoms held where r²SCAN+rVV10 left them after a search in PBEsol, and corrected for its size, with a higher spin's energy counted from its closed shell's by a second code", "program": "VASP 6.6.1, with our DFT code for the band gap and the permittivities, our DFT code for the energy of a higher spin against its closed shell, and pydefect 0.10.1 for the correction", "known_error": "This sort of defect wasn't checked systematically, but donors' levels deeper than 0.1 eV were 0.4 eV from measured ones on average, and anion vacancies' 0.2 eV. None of those checks against measurement had a state whose energy was counted from its closed shell's by a second code, as one is here."}, "notes": ["Charges from +3 to −1 were calculated, in a supercell of 48 atoms whose images lie 11.9 Å apart. There, at one mean-value k-point, away from Γ, VASP relaxed 14 defect structures with PBEsol, and then, with r²SCAN+rVV10, the best at each charge that the defect held. A relaxation stops, often at its first step in the second functional, once it is predicted to gain under 4 meV more in the first or 8 meV in the second, and that gain is counted. One that runs out of steps may have up to 50 meV left. The size correction (after Kumagai and Oba) uses a static permittivity of 7.0 to 9.3 by axis.", "The remaining notes are on the crystal's structure and ground state.", "The gap of a halide in r²SCAN+rVV10 is typically 25 to 35% too narrow, by our tests."], "caution": "The crystal's structure or ground state is in some doubt; see the notes after the results.", "values": {"host_band_gap_eV": 7.95, "stable_charges": [3, 1, 0, -1], "further_charges_may_be_stable": true, "transition_levels": [{"charges": "+3/+1", "above_valence_band_eV": 6.21, "below_conduction_band_eV": 1.75}, {"charges": "+1/0", "above_valence_band_eV": 7.09, "below_conduction_band_eV": 0.86}, {"charges": "0/-1", "above_valence_band_eV": 7.41, "below_conduction_band_eV": 0.54}]}, "structure": {"cell": {"a": 7.615, "c": 4.553}, "sites": [["Ac", "2c", "1/3", "2/3", 0.25], ["Cl", "6h", 0.3861, 0.0867, 0.25]], "relaxed_in": "r²SCAN+rVV10", "starting_structure": "a measured one from the Crystallography Open Database"}, "ground_state": {"method": "r²SCAN+rVV10", "program": "our DFT code", "energy_above_hull_meV_per_atom": 0, "magnetic_order": "none"}, "notes_on_the_results": {"notes": ["VASP then ran DD-RSH-CAM on five of the defect's structures and on the perfect cell, with the atoms held. Those are the states that were stable in r²SCAN or might become so, and the hybrid hasn't tested any other charge. The valence-band top is the perfect cell's highest level, moved by r²SCAN's step from its k-point to the true top, and the gap of 8.0 eV is DD-RSH-CAM's by our DFT code. These values leave out spin–orbit coupling, which narrows the ground state's gap by 0.05 eV. DD-RSH-CAM's share of exact exchange falls from 100% at short range to 31% at long range, which is the inverse of the crystal's electronic permittivity, and is half way between at 0.4 Å.", "As the Fermi level rises through the gap, the defect's charge goes from +3 to +1, then 0, then −1. (+3/+1) lies 6.21 eV above the valence-band top and 1.75 eV below the conduction-band bottom. It takes more than one electron at once, but there the charge +2 lies 0.02 eV higher, so near that a negative U isn't shown. (+1/0) lies 7.09 eV above the valence-band top and 0.86 eV below the conduction-band bottom. (0/−1) lies 7.41 eV above the valence-band top and 0.54 eV below the conduction-band bottom.", "Counting from the valence-band top, the study from r²SCAN+rVV10's energies, in HSE06's gap of 6.4 eV, has (+3/+2) at 5.07 eV; (+2/+1) at 5.22 eV; (+1/0) at 5.89 eV; (0/−1) at 6.24 eV. That puts (+3/+2) 1.30 eV, (+2/+1) 1.15 eV, (+1/0) 0.48 eV and (0/−1) 0.13 eV below HSE06's conduction-band bottom.", "At a charge of +3, it has 9 Cl at 2.90 to 3.20 Å. At a charge of +1, with two unpaired electrons and 72% of the atoms' spin on one Ac, it has 6 Cl at 3.00 Å. At a charge of 0, with one unpaired electron and 63% of the atoms' spin on one Ac, it has 6 Cl at 3.02 Å. At a charge of −1, with two unpaired electrons and 48% of the atoms' spin on three Ac, it has 6 Cl at 2.91 to 3.14 Å.", "Where a closed shell's last filled and first empty orbitals lay close in energy and were at least partly localised, our DFT code relaxed it in r²SCAN+rVV10 both without spin and as a triplet. For the charge of −1, where they lay 0.50 eV apart, the triplet lies 0.05 eV higher than the closed shell. So the spin at −1 is unsure in r²SCAN+rVV10. Our DFT code then ran DD-RSH-CAM on both spins, each held at its own structure in r²SCAN+rVV10. The higher spin's energy is VASP's for the closed shell plus our DFT code's difference, and its atoms' spins are our DFT code's, by Hirshfeld's partition. In DD-RSH-CAM the triplet at −1 is 0.02 eV lower than the closed shell, and takes its place. That is too near for DD-RSH-CAM to settle the spin. No state with opposed spins and no net moment was sought.", "Each charge's spin was chosen at a k-point that splits degenerate levels, and in PBEsol unless another came close there or a triplet was run as above, so a higher one may be the true one. Only the nearest neighbours are listed, so longer bonds may be left out.", "The remaining notes are on the crystal's structure and ground state.", "Learned potentials relaxed some other structures of this formula and put them higher, and DFT didn't calculate them, so one may still be lower."]}, "run_times": {"this_property": ["Our DFT code, r²SCAN DFPT permittivity and Born charges with their ground state (8 atoms, 45 k-points, 96-point k-mesh for the field's response in a reduced basis, 640-point k-mesh for the sum of the electric susceptibility): 3.4 min on 4 vCPUs (AMD EPYC).", "Our DFT code, RPA@r²SCAN dielectric matrix at one q-point with its ground state (8 atoms, 2 k-points, 954 empty bands, 150 eV screening cutoff): 24 s on 16 vCPUs (Intel Xeon).", "Our DFT code, DD-RSH-CAM single point (8 atoms, 36 k-points): 19 s on 16 vCPUs (AMD EPYC).", "Our DFT code, DD-RSH-CAM's screened stand-in single point with band energies (8 atoms, 36 k-points, bands at 1 k-point): 46 s on 16 vCPUs (Intel Xeon).", "Our DFT code, r²SCAN single point, 2 runs (8 atoms): 4 s (45 k-points) and 9 s (200 k-points) on 4 vCPUs (AMD EPYC).", "Our DFT code, r²SCAN single point with band energies, 3 runs (8 atoms): from 4 s (45 k-points, bands at 11 k-points) to 10 s (112 k-points, bands at 4 k-points) on 4 vCPUs (AMD EPYC), summing to 23 s.", "Our DFT code, HSE06 single point with band energies (8 atoms, 36 k-points, bands at 1 k-point): 40 s on 16 vCPUs (AMD EPYC).", "Our DFT code, r²SCAN DFPT Γ-point phonons, permittivity and Born charges with their ground state (8 atoms, 45 k-points, 96-point k-mesh for the field's response in a reduced basis, 640-point k-mesh for the sum of the electric susceptibility): 2.0 min on 16 vCPUs (AMD EPYC).", "pydefect, finite-size charge corrections, 23 runs: 2 to 3 s each on 4 vCPUs, summing to 48 s.", "Our DFT code, r²SCAN+rVV10 relaxation of a supercell's atoms, to compare its spins, 2 runs (49 atoms, 1 k-point): 33 s (1 step) and 7.7 min (spin-polarised, 12 steps) on 4 vCPUs (Intel Xeon).", "Our DFT code, DD-RSH-CAM single point of a supercell, to compare its spins, 2 runs (49 atoms, 1 k-point): 74 s and 4.2 min (spin-polarised) on 4 vCPUs (Intel Xeon).", "Its runs, timed or not, include those on the perfect crystal, and the semilocal search for the defect's structures."]}}